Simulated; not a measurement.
{"formula": "CaScGa2Al2", "space_group": "P-3m1", "property": "orbital make-up of the electronic states", "method": {"name": "r²SCAN, with Löwdin's projections of the states", "program": "our DFT code", "known_error": "In our tests on 61 crystals, our DFT code and VASP agreed within 0.05 eV on a centre and 1 point on a share nine times in ten, but another choice of orbitals often changes a share by 10 to 60% of itself, and typically moves a centre by 0.1 eV, or by 0.3 for an early metal's d and 0.7 for a metal's p."}, "notes": ["Our DFT code projects the states on free atoms' orbitals, made orthogonal by Löwdin's method, and our own script averages over energy, so counts and shares are approximate.", "A shell's centre is the mean energy of the middle 80% of its filled states, over all its element's atoms, and its marks are the means around their 10% and 90% points. Its count includes its share of the bonds, so a formally empty shell has one too.", "Energies are from the Fermi level, and states are counted down to −17 eV. A shell may have gaps between its marks, so its centre is a mean and needn't be a level. Weight in a distant band can pull a mark far out, and the centre too.", "Densities of states are of both spins, and are converged to about 5%, except beside narrow peaks and in dips. Those at the Fermi level are averaged over about 0.1 eV, so beside a steep edge they take in its tail.", "The rest of the states lies in shells that aren't named, such as most elements' outer s, or in no orbital, as between the atoms. Most metals' empty p shells aren't projected on, so their neighbours' counts and shares take in part of that weight.", "The empty d shell of Ca is projected on for the shares, and not for the counts.", "The d shells of Ca and Sc are wide enough to take in part of the neighbours' states, so their weight in the filled states and at the Fermi level can be too high."], "values": {"filled_shells": {"Sc 3d": {"electrons_per_atom": 2.0, "centre_eV": -2.09, "lower_mark_eV": -6.0, "upper_mark_eV": -0.3}, "Ga 4s": {"electrons_per_atom": 1.1, "centre_eV": -7.22, "lower_mark_eV": -9.2, "upper_mark_eV": -3.1}, "Ga 4p": {"electrons_per_atom": 2.7, "centre_eV": -2.99, "lower_mark_eV": -6.4, "upper_mark_eV": -0.8}, "Al 3p": {"electrons_per_atom": 2.3, "centre_eV": -3.38, "lower_mark_eV": -7.9, "upper_mark_eV": -0.8}}, "states_at_the_fermi_level_per_eV_per_atom": 0.49, "mean_states_per_eV_per_atom_in_ranges_from_the_fermi_level": {"−1.5 to 0 eV": 0.36, "−0.3 to 0 eV": 0.41, "0 to 0.3 eV": 0.52, "0 to 1.5 eV": 0.54}, "shares_at_the_fermi_level_percent": {"Sc 3d": 29, "Ca 3d": 24, "Al 3p": 22, "Ga 4p": 15, "Ga 4s": 3, "the rest": 8}, "states_at_the_fermi_level_per_eV_per_atom_of_its_element": {"Ca 3d": 0.71, "Sc 3d": 0.87, "Ga 4s": 0.037, "Ga 4p": 0.22, "Al 3p": 0.32}}, "structure": {"cell": {"a": 4.37, "c": 7.278}, "sites": [["Ca", "1a", 0, 0, 0], ["Sc", "1b", 0, 0, 0.5], ["Ga", "2d", "1/3", "2/3", 0.2735], ["Al", "2d", "1/3", "2/3", 0.7148]], "relaxed_in": "r²SCAN", "starting_structure": "a calculated one from the Alexandria database"}, "ground_state": {"method": "r²SCAN", "program": "our DFT code", "energy_above_hull_meV_per_atom": 90, "magnetic_order": "none"}, "notes_on_the_results": {"notes": ["Within 1.5 eV of the Fermi level the density of states, per eV and atom and averaged over about 0.1 eV, is highest (0.84) at the upper end of that range. Within 1.5 eV of the Fermi level it is lowest (0.31) at −1.40 eV."]}, "run_times": {"this_property": ["Our DFT code, r²SCAN single point with density of states, 2 runs (6 atoms, 405 k-points, 2,601-point k-mesh for the density of states): 47 s each on 4 vCPUs (Intel Xeon).", "Of these, the runs added for the analysis of the shells (methods run: r²SCAN) used 3.1 vCPU-minutes.", "Of these, the runs added for the analysis of the Fermi level (methods run: r²SCAN) used 3.1 vCPU-minutes.", "A calculation may also rest on runs that weren't added for it."]}}